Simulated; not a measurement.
{"reaction": "Zr(OSiMe3)4 → Zr(OSiMe3)3 + OSiMe3", "what": "Loss of OSiMe3 from tetrakis(trimethylsiloxo)zirconium as a radical, in the gas", "ligands": {"OSiMe3": "trimethylsiloxo"}, "about": "Each species is calculated as one uncharged molecule in vacuum, in its lowest form found, whatever its form in a real solid, liquid or vapour. Molecules are chosen to fill series, and some have never been made.", "series": ["Loss of OSiMe3 from M(OSiMe3)4 as a radical, in the gas", "Loss of X from ZrX4 as a radical, in the gas", "Loss of OSiMe3 from Zr(OSiMe3)Z3 as a radical, in the gas"], "method": {"program": "The DFT code, in Gaussian basis sets, with all electrons and scalar relativity (X2C).", "structures": "Shapes, conformers and spins were searched with the learned potential OrbMol-v2. The lowest few of each spin were then relaxed in PBE0-D3(BJ), which also gave the harmonic vibrations. That used x2c-TZVPPall on C and H, and the energies' basis on other atoms.", "energies": "Single points on those structures, each with a search for lower electronic states, in x2c-TZVPPall (quadruple zeta from K on) with added diffuse functions, and with no counterpoise correction. Open shells are unrestricted, and so is a singlet where that lowers it. Each species has the spin that is lowest in ωB97M-V, which is the main method. ωB97M(2) is a double hybrid. Its second-order term can fail badly for a partly filled d shell, above all in the first row.", "thermal_terms": "An ideal gas at 1 bar, of rigid rotors with PBE0-D3(BJ)'s unscaled harmonic vibrations. The entropy of modes under about 100 cm⁻¹ is damped by Grimme's formula. Only one conformer counts, so entropies and free energies of floppy molecules are rough. All the methods share these terms, and the spin–orbit shift.", "charges_and_bond_orders": "Intrinsic charges and spin populations come from the DFT code's own form of intrinsic atomic orbitals, and bond orders are Wiberg–Mayer indices in similar orbitals.", "spin_orbit_coupling": "Its shift is that of self-consistent two-component PBE0, in a triple-zeta basis with spin–orbit core potentials on heavy atoms. A light degenerate radical has its first-order lowering instead, and a free F, Cl or Br atom has its hydride's shift plus that lowering (an atom's from the DFT code's built-in PBE atom)."}, "check_against_measurements": "This reaction counts as unchecked, as the check had too few cases like it. On 30 measured transition metals' bond enthalpies (nearly all to F, Cl or methyl, and none of them to Zr or Hf), ωB97M-V is off by a mean of 18 kJ/mol (4.8%), and passes the marks that were set beforehand.", "check_of_the_search": "Of 139 random reactions that were searched again, with 2.5 times the effort and other random starts, 0 of 263 species and 2 of 32 saddles came out over 4 kJ/mol lower. The largest fall in a barrier was 41 kJ/mol (13%). The reaction enthalpies moved by a mean of 0.1 kJ/mol (0.04%). That leaves out 1 whose repeat hadn't ended.", "products_less_reactants": {"enthalpy_at_298_K_kJ_per_mol": {"ωB97M-V": 564.8, "PBE0-D3(BJ)": 551.3, "r²SCAN-D4": 541.6, "ωB97M(2)": 566.6}, "agreement": "The 4 values agree on its sign. They span 25 kJ/mol, or 4% of ωB97M-V's.", "its_parts_kJ_per_mol": {"ωB97M-V electronic energy": 573.1, "spin–orbit shift": -0.8, "PBE0-D3(BJ) zero-point energy": -8.2, "heating to 298 K": 0.7}, "PBE0-D3(BJ)_entropy_at_298_K_J_per_mol_K": 215, "ωB97M-V_Gibbs_energy_at_1_bar_kJ_per_mol": {"298 K": 501, "500 K": 455, "700 K": 409}, "D3(BJ)_dispersion's_part_of_PBE0's_value_kJ_per_mol": 27.2}, "the_broken_bond_in_PBE0-D3(BJ)": {"ligand": "OSiMe3", "distances_Å": {"Zr–O": 1.94}, "bond_order": 0.93, "relaxed_force_constant_N_per_m": 351, "ligand's_intrinsic_charge_e": -0.42, "ligand's_Bader_charge_e": -0.67, "electronic_energy_to_part_the_unrelaxed_fragments_kJ_per_mol": 578, "their_relaxation_afterwards_kJ_per_mol": {"the rest": -13, "the ligand": -5}}, "ceilings_on_the_rate": {"method": "A rough ceiling, as no path was searched: the equilibrium constant, times the rate at which the two products would rejoin if every collision of hard spheres 5 Å across did so, and at most kT/h. A barrier to rejoining, a change of spin or the need to line up makes the real rate lower, perhaps by powers of ten. It's the forward rate alone, in the high-pressure limit, so a small molecule at a reactor's pressure can be far slower, and a surface far faster. The rates aren't checked against measurements, and an error of 10 kJ/mol changes one 8-fold at 300 °C. The methods share their entropies, whose error can be tenfold too, and isn't in the spread.", "200 °C": {"log10_of_the_rate_per_s": {"ωB97M-V": -41.2, "PBE0-D3(BJ)": -39.7, "r²SCAN-D4": -38.6, "ωB97M(2)": -41.4}, "spread_across_methods_in_powers_of_ten": 2.8, "in_ωB97M-V": {"set_by": "the products' parting", "ΔH_kJ_per_mol": 563, "log10_of_the_prefactor_of_exp(−ΔH/RT)_per_s": 20.9}}, "300 °C": {"log10_of_the_rate_per_s": {"ωB97M-V": -30.3, "PBE0-D3(BJ)": -29.1, "r²SCAN-D4": -28.2, "ωB97M(2)": -30.5}, "spread_across_methods_in_powers_of_ten": 2.3, "in_ωB97M-V": {"set_by": "the products' parting", "ΔH_kJ_per_mol": 562, "log10_of_the_prefactor_of_exp(−ΔH/RT)_per_s": 20.9}}, "400 °C": {"log10_of_the_rate_per_s": {"ωB97M-V": -22.6, "PBE0-D3(BJ)": -21.6, "r²SCAN-D4": -20.8, "ωB97M(2)": -22.8}, "spread_across_methods_in_powers_of_ten": 1.9, "in_ωB97M-V": {"set_by": "the products' parting", "ΔH_kJ_per_mol": 560, "log10_of_the_prefactor_of_exp(−ΔH/RT)_per_s": 20.9}}}, "species": [{"species": "Zr(OSiMe3)4", "name": "tetrakis(trimethylsiloxo)zirconium", "formula": "C12H36O4Si4Zr", "spin": "singlet", "starts_relaxed": {"by the learned potential": 48, "by DFT, until clearly higher": 2}, "in_PBE0-D3(BJ)": {"bonds_to_the_centre": [{"ligand": "OSiMe3", "count": 4, "distances_Å": {"Zr–O": 1.939}, "bond_order": 0.93, "relaxed_force_constant_N_per_m": 345, "ligand's_intrinsic_charge_e": -0.42}], "angles_degrees": {"O–Zr–O": [107, 108, 111]}, "centre's_charge_e": {"intrinsic": 1.67, "Bader": 2.67}, "dipole_moment_D": 0.59, "highest_filled_level_eV": -7.83, "orbital_gap_eV": 7.35, "zero_point_energy_kJ_per_mol": 1207.9, "entropy_at_298_K_J_per_mol_K": 981, "strongest_harmonic_infrared_bands_[cm⁻¹,km/mol]": [[858, 657], [863, 298], [947, 2035], [962, 1798], [1274, 480]], "atoms_Å": "Zr 0.000 0.000 0.000; C -3.255 2.674 -2.070; Si -3.170 1.065 -1.128; C -4.020 1.236 0.529; C -3.953 -0.314 -2.114; O -1.591 0.688 -0.868; H -2.787 3.481 -1.502; H -2.734 2.592 -3.027; H -4.289 2.961 -2.273; H -3.970 0.301 1.092; H -3.546 2.017 1.130; H -5.074 1.499 0.411; H -3.455 -0.433 -3.079; H -5.011 -0.117 -2.304; H -3.881 -1.265 -1.581; C 4.274 0.995 -1.319; Si 2.804 0.268 -2.213; C 2.301 1.369 -3.636; C 3.204 -1.448 -2.832; O 1.546 0.167 -1.161; H 4.042 1.989 -0.932; H 5.136 1.086 -1.984; H 4.566 0.366 -0.475; H 2.049 2.372 -3.283; H 3.107 1.463 -4.368; H 1.426 0.965 -4.150; H 2.345 -1.888 -3.343; H 4.041 -1.431 -3.535; H 3.475 -2.107 -2.004; C -1.223 -4.396 -0.518; Si -1.096 -3.228 0.933; C -0.103 -3.997 2.314; C -2.803 -2.771 1.544; O -0.334 -1.858 0.439; H -1.722 -5.327 -0.237; H -1.793 -3.942 -1.332; H -0.232 -4.648 -0.903; H -0.012 -3.308 3.157; H 0.905 -4.249 1.976; H -0.574 -4.913 2.679; H -2.745 -2.066 2.376; H -3.351 -3.651 1.890; H -3.390 -2.306 0.748; C -0.705 3.330 2.967; Si -0.086 1.577 3.149; C -1.407 0.505 3.927; C 1.470 1.537 4.178; O 0.253 0.981 1.655; H 0.051 3.963 2.497; H -0.953 3.767 3.937; H -1.603 3.362 2.346; H -2.323 0.524 3.331; H -1.071 -0.532 3.999; H -1.657 0.847 4.934; H 1.292 1.931 5.182; H 1.843 0.515 4.280; H 2.258 2.136 3.716"}}, {"species": "Zr(OSiMe3)3", "name": "tris(trimethylsiloxo)zirconium", "formula": "C9H27O3Si3Zr", "spin": "doublet", "⟨S²⟩_in_ωB97M-V": 0.751, "starts_relaxed": {"by the learned potential": 48, "by DFT, until clearly higher": 2}, "in_PBE0-D3(BJ)": {"bonds_to_the_centre": [{"ligand": "OSiMe3", "count": 3, "distances_Å": {"Zr–O": 1.936}, "bond_order": 0.96, "relaxed_force_constant_N_per_m": 350, "ligand's_intrinsic_charge_e": -0.41}], "angles_degrees": {"O–Zr–O": [118, 119, 120]}, "centre's_charge_e": {"intrinsic": 1.24, "Bader": 2.07}, "centre's_intrinsic_spin_population": 1.03, "dipole_moment_D": 0.45, "highest_filled_level_eV": -4.58, "orbital_gap_eV": 3.23, "zero_point_energy_kJ_per_mol": 904.2, "entropy_at_298_K_J_per_mol_K": 829, "strongest_harmonic_infrared_bands_[cm⁻¹,km/mol]": [[764, 128], [860, 780], [954, 2878], [1274, 378], [3129, 202]], "atoms_Å": "Zr 0.000 0.000 0.000; C 1.194 -3.372 -2.732; Si 0.378 -1.732 -3.096; C 1.526 -0.641 -4.086; C -1.226 -1.992 -4.015; O 0.048 -0.984 -1.666; H 1.429 -3.911 -3.654; H 0.541 -4.006 -2.129; H 2.126 -3.229 -2.181; H 1.771 -1.094 -5.050; H 2.462 -0.472 -3.549; H 1.069 0.333 -4.279; H -1.913 -2.610 -3.434; H -1.053 -2.490 -4.973; H -1.720 -1.039 -4.216; C 0.306 -3.584 2.649; Si -0.233 -1.842 3.055; C -1.955 -1.846 3.775; C 0.969 -1.056 4.250; O -0.247 -0.959 1.665; H -0.380 -4.048 1.937; H 1.305 -3.590 2.206; H 0.333 -4.210 3.545; H -1.992 -2.425 4.702; H -2.287 -0.830 3.999; H -2.670 -2.287 3.076; H 1.012 -1.611 5.190; H 1.977 -1.031 3.829; H 0.674 -0.029 4.479; C 0.541 4.568 0.689; Si 1.548 3.214 -0.111; C 3.195 3.030 0.751; C 1.803 3.579 -1.925; O 0.726 1.794 0.030; H -0.432 4.668 0.205; H 1.052 5.531 0.620; H 0.371 4.353 1.747; H 3.785 2.232 0.296; H 3.056 2.786 1.806; H 3.777 3.953 0.693; H 0.845 3.681 -2.441; H 2.361 4.507 -2.068; H 2.361 2.774 -2.410"}}, {"species": "OSiMe3", "name": "trimethylsiloxyl radical", "formula": "C3H9OSi", "smiles": "C[Si](C)(C)[O]", "spin": "doublet", "⟨S²⟩_in_ωB97M-V": 0.754}], "run_times": ["search over shapes, conformers and spins, with the learned potential OrbMol-v2, 3 runs (14 to 57 atoms): 21 to 674 s each on 4 vCPUs (AMD EPYC).", "PBE0-D3(BJ) relaxations and vibrations, in the DFT code (57 atoms): 1,361 s on 32 vCPUs (AMD EPYC).", "single points in four functionals, with PBE0's charges and bond orders, in the DFT code (57 atoms): 482 s on 32 vCPUs (Intel Xeon).", "PBE0-D3(BJ) relaxations and vibrations, in the DFT code (43 atoms): 6,734 s on 16 vCPUs (AMD EPYC).", "single points in four functionals, with PBE0's charges and bond orders, in the DFT code (43 atoms): 744 s on 16 vCPUs (AMD EPYC).", "PBE0-D3(BJ) relaxations and vibrations, in the DFT code (14 atoms): 65 s on 4 vCPUs (AMD EPYC).", "single points in four functionals, with PBE0's charges and bond orders, in the DFT code (14 atoms): 90 s on 4 vCPUs (AMD EPYC).", "PBE0 single points without and with spin–orbit coupling, in the DFT code, 2 runs (43 to 57 atoms): 107 to 501 s each on 16 vCPUs (AMD EPYC).", "PBE0 single points without and with spin–orbit coupling, in the DFT code (14 atoms): 49 s on 4 vCPUs (AMD EPYC).", "PBE0-D3(BJ) single points of the two unrelaxed fragments, in the DFT code (43 atoms): 63 s on 16 vCPUs (AMD EPYC)."]}